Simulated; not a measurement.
{"formula": "TiNb2O7", "space_group": "Cm", "property": "Pockels effect", "method": {"name": "r²SCAN perturbation theory for χ⁽²⁾, the Raman tensors, the Born charges and the vibrations at Γ, in a clamped cell at 0 K and at low optical frequency", "program": "The DFT code, with our own scripts for combining those by Veithen, Gonze and Ghosez's formula", "known_error": "In our tests of χ⁽²⁾, from which the electrons' part follows, on 17 crystals with gaps over 1.5 eV in r²SCAN, a main entry was typically 15% from the one measured with infrared light and at worst 3 times it, in NaNO₂, and small entries were far rougher."}, "notes": ["The electrons' response keeps r²SCAN's own gap, which is about 2.5 eV on its k-mesh, though a mesh can miss the band edges. The electrons' part of r doesn't rest on the vibrations, and is given for its own best directions.", "Here x lies along a, and z is normal to a and b.", "The remaining notes are on the crystal's structure and ground state.", "The gap in r²SCAN is typically 20 to 30% too narrow, by our tests."], "values": {"largest_r_pm_per_V": null, "largest_n3r_pm_per_V": null, "largest_n3r_over_the_permittivity_along_the_field_pm_per_V": null, "largest_electrons_part_pm_per_V": 1.44, "refractive_indices_for_light_polarised": {"at θ = 67° from z and φ = 180° from x": 2.253, "along b": 2.31, "at θ = 23° from z and φ = 0° from x": 2.343}}, "measured": ["Measured on TiNb2O7 (alloy, C2/m): refractive index 2.37 (at 589 nm, spectroscopic ellipsometry)."], "structure": {"cell": {"a": 20.558, "b": 3.809, "c": 11.908, "beta": 120.61}, "sites": [["Ti", "2a", 0, 0, 0], ["Ti", "2a", 0.2161, 0, 0.728], ["Ti", "2a", 0.5937, 0, 0.725], ["Nb", "2a", 0.1106, 0, 0.3647], ["Nb", "2a", 0.1772, 0, 0.9891], ["Nb", "2a", 0.2931, 0, 0.3643], ["Nb", "2a", 0.3684, 0, 0.9897], ["Nb", "2a", 0.4126, 0, 0.7351], ["Nb", "2a", 0.4772, 0, 0.3646], ["O", "2a", 0.0013, 0, 0.3614], ["O", "2a", 0.0431, 0, 0.1683], ["O", "2a", 0.0839, 0, 0.9817], ["O", "2a", 0.1198, 0, 0.7646], ["O", "2a", 0.1669, 0, 0.5494], ["O", "2a", 0.193, 0, 0.3443], ["O", "2a", 0.2432, 0, 0.163], ["O", "2a", 0.2675, 0, 0.9433], ["O", "2a", 0.3165, 0, 0.7797], ["O", "2a", 0.3437, 0, 0.5578], ["O", "2a", 0.3922, 0, 0.3744], ["O", "2a", 0.4184, 0, 0.17], ["O", "2a", 0.4667, 0, 0.9569], ["O", "2a", 0.5035, 0, 0.7405], ["O", "2a", 0.5424, 0, 0.5525], ["O", "2a", 0.5832, 0, 0.3574], ["O", "2a", 0.6654, 0, 0.9398], ["O", "2a", 0.6946, 0, 0.7358], ["O", "2a", 0.7924, 0, 0.356], ["O", "2a", 0.8907, 0, 0.9834], ["O", "2a", 0.9214, 0, 0.7829]], "relaxed_in": "r²SCAN", "starting_structure": "a calculated one from the Materials Project"}, "ground_state": {"method": "r²SCAN", "program": "dft", "energy_above_hull_meV_per_atom": 9, "magnetic_order": "none"}, "notes_on_the_results": {"notes": ["No r is given. A vibration at Γ is imaginary, at 133i cm⁻¹, so in r²SCAN the crystal would distort, unless zero-point motion or heat holds it. The ions' response is given only at a minimum. That vibration's kinetic energy is 77% Nb and 23% O. Moving the atoms along the vibration at 133i cm⁻¹ would lower the space group to P1."]}, "run_times": {"this_property": ["r²SCAN DFPT Raman tensors and χ⁽²⁾ with their ground state (30 atoms, 24 k-points, further k-points of its own for the field's response): 26 min on 16 vCPUs (Intel Xeon).", "r²SCAN DFPT Γ-point phonons, permittivity and Born charges with their ground state (30 atoms, 40 k-points, further k-points of its own for the field's response): 2.7 min on 16 vCPUs (AMD EPYC).", "Together these used 7.6 vCPU-hours."]}}